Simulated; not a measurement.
{"series": "Lone atoms going under Al(111)", "what_changes": "the guest", "about": "These values are gathered from the members' own records, and the series may have further members that aren't given here. A pair of members is compared in the methods that have both. The methods disagree on it if two put it in opposite orders, each by more than any stated margin, and it's otherwise too close to tell if one is within that margin. Signs are counted likewise. A percentage is null where the mean size is within the margin. Agreement between methods doesn't show that they're right.", "quantities": [{"quantity": "the shallow state's energy over that on the face, in eV", "methods_and_checks": ["Plane-wave PAW DFT in VASP 6.6.1, with its usual datasets at 450 eV. rev-vdW-DF2 made the structures, from the proposals of the learned potential PET-MAD. RPBE, BEEF-vdW and r²SCAN+rVV10 are single points on those, with all lengths scaled to each one's own lattice. The face is an ideal one, in a small cell with no other defect, and energies are electronic unless they say otherwise. The shallow zone is the first 2 to 3 Å under the face, and the deep one the next as many. The values are for one atom going under, while any others stay on the face. Our check against measurements, mostly quoted ones, had only lone atoms in pure metals, with no halogen and only two on a lattice site. It added the interstitials' zero-point energies. For the deepest H's energy against the enthalpy of solution in the bulk, in 14 cases (H), rev-vdW-DF2 was off by a mean 0.11 eV (24% of their mean size), and by 21% in the changes between them, which met our mark. The first figure is 42% in RPBE, 52% in BEEF-vdW and 23% in r²SCAN+rVV10. For the face's state against the deepest, beside the enthalpy of segregation, in 15 cases (C, S, Si and H), rev-vdW-DF2 was off by a mean 0.29 eV (23% of their mean size), and by 56% in the changes between them, which missed our mark. The first figure is 25% in RPBE, 25% in BEEF-vdW and 30% in r²SCAN+rVV10. Those on a lattice site were off by 0.70 eV (50%) and 0.75 eV (79%), against measurements that we had marked beforehand as weak. For the barriers against measured ones, most of which are of diffusion in the bulk and were set beside the inner hop's, in 15 cases (C, H, N and O), rev-vdW-DF2 was off by a mean 0.24 eV (18% of their mean size), and by 34% in the changes between them, which missed our mark. The first figure is 17% in RPBE, 19% in BEEF-vdW and 19% in r²SCAN+rVV10."], "members": [{"member": "H", "rev-vdW-DF2": 0.4, "RPBE": 0.47, "BEEF-vdW": 0.49, "r²SCAN+rVV10": 0.52}, {"member": "B", "note": "The state on the face has a whole plane of the film shifted sideways by 0.4 Å, so its energy may depend on the slab's size.", "rev-vdW-DF2": -0.18, "RPBE": -0.17, "BEEF-vdW": -0.24, "r²SCAN+rVV10": -0.37}, {"member": "N", "note": "The top before the shallow state isn't on PET-MAD's lowest route, which gave none in DFT, so it may be too high. On DFT's path whole planes of the film slid sideways.", "rev-vdW-DF2": 0.11, "RPBE": 0.2, "BEEF-vdW": 0.18, "r²SCAN+rVV10": 0.16}, {"member": "O", "rev-vdW-DF2": 0.63, "RPBE": 0.86, "BEEF-vdW": 0.84, "r²SCAN+rVV10": 0.87}, {"member": "F", "note": "The state on the face has an imaginary mode, of 119i cm⁻¹, so a lower structure may lie near.", "rev-vdW-DF2": 1.43, "RPBE": 1.82, "BEEF-vdW": 1.73, "r²SCAN+rVV10": 1.68}, {"member": "S", "note": "The shallow state has one of the film's atoms 1.3 Å off its site, so its energy includes that rearrangement. The deep state has one of the film's atoms 1.3 Å off its site, so its energy includes that rearrangement.", "rev-vdW-DF2": 2.0, "RPBE": 2.36, "BEEF-vdW": 2.39, "r²SCAN+rVV10": 2.65}], "agreement": {"margin": 0.05, "all methods": {"on_each_member's_sign": {"agree": 6, "disagree": 0}, "on_each_pair's_order": {"agree": 15, "disagree": 0}}, "RPBE against rev-vdW-DF2": {"on_each_member's_sign": {"agree": 6, "disagree": 0}, "on_each_pair's_order": {"agree": 15, "disagree": 0}, "mean_difference": 0.192, "mean_absolute_difference_as_percent_of_the_mean_size": 24.2, "mean_absolute_difference_in_changes_between_members_as_percent_of_their_mean_size": 19.3}, "BEEF-vdW against rev-vdW-DF2": {"on_each_member's_sign": {"agree": 6, "disagree": 0}, "on_each_pair's_order": {"agree": 15, "disagree": 0}, "mean_difference": 0.167, "mean_absolute_difference_as_percent_of_the_mean_size": 23.6, "mean_absolute_difference_in_changes_between_members_as_percent_of_their_mean_size": 20.3}, "r²SCAN+rVV10 against rev-vdW-DF2": {"on_each_member's_sign": {"agree": 6, "disagree": 0}, "on_each_pair's_order": {"agree": 15, "disagree": 0}, "mean_difference": 0.187, "mean_absolute_difference_as_percent_of_the_mean_size": 31.6, "mean_absolute_difference_in_changes_between_members_as_percent_of_their_mean_size": 32.6}}}, {"quantity": "the deep state's energy over that on the face, in eV", "methods_and_checks": ["Plane-wave PAW DFT in VASP 6.6.1, with its usual datasets at 450 eV. rev-vdW-DF2 made the structures, from the proposals of the learned potential PET-MAD. RPBE, BEEF-vdW and r²SCAN+rVV10 are single points on those, with all lengths scaled to each one's own lattice. The face is an ideal one, in a small cell with no other defect, and energies are electronic unless they say otherwise. The shallow zone is the first 2 to 3 Å under the face, and the deep one the next as many. The values are for one atom going under, while any others stay on the face. Our check against measurements, mostly quoted ones, had only lone atoms in pure metals, with no halogen and only two on a lattice site. It added the interstitials' zero-point energies. For the deepest H's energy against the enthalpy of solution in the bulk, in 14 cases (H), rev-vdW-DF2 was off by a mean 0.11 eV (24% of their mean size), and by 21% in the changes between them, which met our mark. The first figure is 42% in RPBE, 52% in BEEF-vdW and 23% in r²SCAN+rVV10. For the face's state against the deepest, beside the enthalpy of segregation, in 15 cases (C, S, Si and H), rev-vdW-DF2 was off by a mean 0.29 eV (23% of their mean size), and by 56% in the changes between them, which missed our mark. The first figure is 25% in RPBE, 25% in BEEF-vdW and 30% in r²SCAN+rVV10. Those on a lattice site were off by 0.70 eV (50%) and 0.75 eV (79%), against measurements that we had marked beforehand as weak. For the barriers against measured ones, most of which are of diffusion in the bulk and were set beside the inner hop's, in 15 cases (C, H, N and O), rev-vdW-DF2 was off by a mean 0.24 eV (18% of their mean size), and by 34% in the changes between them, which missed our mark. The first figure is 17% in RPBE, 19% in BEEF-vdW and 19% in r²SCAN+rVV10."], "members": [{"member": "H", "rev-vdW-DF2": 0.34, "RPBE": 0.4, "BEEF-vdW": 0.43, "r²SCAN+rVV10": 0.43}, {"member": "B", "note": "The state on the face has a whole plane of the film shifted sideways by 0.4 Å, so its energy may depend on the slab's size.", "rev-vdW-DF2": -0.16, "RPBE": -0.16, "BEEF-vdW": -0.22, "r²SCAN+rVV10": -0.35}, {"member": "N", "note": "The top before the shallow state isn't on PET-MAD's lowest route, which gave none in DFT, so it may be too high. On DFT's path whole planes of the film slid sideways.", "rev-vdW-DF2": 0.22, "RPBE": 0.3, "BEEF-vdW": 0.3, "r²SCAN+rVV10": 0.29}, {"member": "O", "rev-vdW-DF2": 0.67, "RPBE": 0.9, "BEEF-vdW": 0.9, "r²SCAN+rVV10": 0.9}, {"member": "F", "note": "The state on the face has an imaginary mode, of 119i cm⁻¹, so a lower structure may lie near.", "rev-vdW-DF2": 1.55, "RPBE": 1.94, "BEEF-vdW": 1.87, "r²SCAN+rVV10": 1.78}, {"member": "P", "note": "The deep state has one of the film's atoms 1.4 Å off its site, so its energy includes that rearrangement. The deep state isn't the lowest that was found. A structure with one of the film's atoms moved by over 1.5 Å lies 0.25 eV lower, in rev-vdW-DF2 on the structures' mesh, and such structures weren't sought for themselves. ", "rev-vdW-DF2": 1.9, "RPBE": 2.22, "BEEF-vdW": 2.31, "r²SCAN+rVV10": 2.59}, {"member": "S", "note": "The shallow state has one of the film's atoms 1.3 Å off its site, so its energy includes that rearrangement. The deep state has one of the film's atoms 1.3 Å off its site, so its energy includes that rearrangement.", "rev-vdW-DF2": 2.74, "RPBE": 3.18, "BEEF-vdW": 3.33, "r²SCAN+rVV10": 3.74}], "agreement": {"margin": 0.05, "all methods": {"on_each_member's_sign": {"agree": 7, "disagree": 0}, "on_each_pair's_order": {"agree": 21, "disagree": 0}}, "RPBE against rev-vdW-DF2": {"on_each_member's_sign": {"agree": 7, "disagree": 0}, "on_each_pair's_order": {"agree": 21, "disagree": 0}, "mean_difference": 0.217, "mean_absolute_difference_as_percent_of_the_mean_size": 20.1, "mean_absolute_difference_in_changes_between_members_as_percent_of_their_mean_size": 16.7}, "BEEF-vdW against rev-vdW-DF2": {"on_each_member's_sign": {"agree": 7, "disagree": 0}, "on_each_pair's_order": {"agree": 21, "disagree": 0}, "mean_difference": 0.237, "mean_absolute_difference_as_percent_of_the_mean_size": 23.5, "mean_absolute_difference_in_changes_between_members_as_percent_of_their_mean_size": 21.4}, "r²SCAN+rVV10 against rev-vdW-DF2": {"on_each_member's_sign": {"agree": 7, "disagree": 0}, "on_each_pair's_order": {"agree": 21, "disagree": 0}, "mean_difference": 0.303, "mean_absolute_difference_as_percent_of_the_mean_size": 33.0, "mean_absolute_difference_in_changes_between_members_as_percent_of_their_mean_size": 37.3}}}, {"quantity": "the barrier from the face to the shallow state, in eV", "methods_and_checks": ["Plane-wave PAW DFT in VASP 6.6.1, with its usual datasets at 450 eV. rev-vdW-DF2 made the structures, from the proposals of the learned potential PET-MAD. RPBE, BEEF-vdW and r²SCAN+rVV10 are single points on those, with all lengths scaled to each one's own lattice. The face is an ideal one, in a small cell with no other defect, and energies are electronic unless they say otherwise. The shallow zone is the first 2 to 3 Å under the face, and the deep one the next as many. The values are for one atom going under, while any others stay on the face. Our check against measurements, mostly quoted ones, had only lone atoms in pure metals, with no halogen and only two on a lattice site. It added the interstitials' zero-point energies. For the deepest H's energy against the enthalpy of solution in the bulk, in 14 cases (H), rev-vdW-DF2 was off by a mean 0.11 eV (24% of their mean size), and by 21% in the changes between them, which met our mark. The first figure is 42% in RPBE, 52% in BEEF-vdW and 23% in r²SCAN+rVV10. For the face's state against the deepest, beside the enthalpy of segregation, in 15 cases (C, S, Si and H), rev-vdW-DF2 was off by a mean 0.29 eV (23% of their mean size), and by 56% in the changes between them, which missed our mark. The first figure is 25% in RPBE, 25% in BEEF-vdW and 30% in r²SCAN+rVV10. Those on a lattice site were off by 0.70 eV (50%) and 0.75 eV (79%), against measurements that we had marked beforehand as weak. For the barriers against measured ones, most of which are of diffusion in the bulk and were set beside the inner hop's, in 15 cases (C, H, N and O), rev-vdW-DF2 was off by a mean 0.24 eV (18% of their mean size), and by 34% in the changes between them, which missed our mark. The first figure is 17% in RPBE, 19% in BEEF-vdW and 19% in r²SCAN+rVV10."], "members": [{"member": "H", "rev-vdW-DF2": 0.55, "RPBE": 0.58, "BEEF-vdW": 0.63, "r²SCAN+rVV10": 0.63}, {"member": "N", "note": "The top before the shallow state isn't on PET-MAD's lowest route, which gave none in DFT, so it may be too high. On DFT's path whole planes of the film slid sideways.", "rev-vdW-DF2": 1.11, "RPBE": 1.21, "BEEF-vdW": 1.21, "r²SCAN+rVV10": 1.3}, {"member": "O", "rev-vdW-DF2": 1.66, "RPBE": 1.87, "BEEF-vdW": 1.89, "r²SCAN+rVV10": 2.09}, {"member": "F", "note": "The state on the face has an imaginary mode, of 119i cm⁻¹, so a lower structure may lie near.", "rev-vdW-DF2": 1.74, "RPBE": 2.11, "BEEF-vdW": 2.05, "r²SCAN+rVV10": 2.06}, {"member": "S", "note": "The shallow state has one of the film's atoms 1.3 Å off its site, so its energy includes that rearrangement. The deep state has one of the film's atoms 1.3 Å off its site, so its energy includes that rearrangement.", "rev-vdW-DF2": 2.12, "RPBE": 2.47, "BEEF-vdW": 2.48, "r²SCAN+rVV10": 2.75}], "agreement": {"margin": 0.05, "all methods": {"on_each_member's_sign": {"agree": 5, "disagree": 0}, "on_each_pair's_order": {"agree": 9, "disagree": 0, "too_close_to_tell": 1}}, "RPBE against rev-vdW-DF2": {"on_each_member's_sign": {"agree": 5, "disagree": 0}, "on_each_pair's_order": {"agree": 10, "disagree": 0}, "mean_difference": 0.212, "mean_absolute_difference_as_percent_of_the_mean_size": 14.8, "mean_absolute_difference_in_changes_between_members_as_percent_of_their_mean_size": 24.7}, "BEEF-vdW against rev-vdW-DF2": {"on_each_member's_sign": {"agree": 5, "disagree": 0}, "on_each_pair's_order": {"agree": 10, "disagree": 0}, "mean_difference": 0.216, "mean_absolute_difference_as_percent_of_the_mean_size": 15.0, "mean_absolute_difference_in_changes_between_members_as_percent_of_their_mean_size": 20.4}, "r²SCAN+rVV10 against rev-vdW-DF2": {"on_each_member's_sign": {"agree": 5, "disagree": 0}, "on_each_pair's_order": {"agree": 9, "disagree": 0, "too_close_to_tell": 1}, "mean_difference": 0.33, "mean_absolute_difference_as_percent_of_the_mean_size": 23.0, "mean_absolute_difference_in_changes_between_members_as_percent_of_their_mean_size": 35.5}}}, {"quantity": "the barrier from the shallow state to the deep state, in eV", "methods_and_checks": ["Plane-wave PAW DFT in VASP 6.6.1, with its usual datasets at 450 eV. rev-vdW-DF2 made the structures, from the proposals of the learned potential PET-MAD. RPBE, BEEF-vdW and r²SCAN+rVV10 are single points on those, with all lengths scaled to each one's own lattice. The face is an ideal one, in a small cell with no other defect, and energies are electronic unless they say otherwise. The shallow zone is the first 2 to 3 Å under the face, and the deep one the next as many. The values are for one atom going under, while any others stay on the face. Our check against measurements, mostly quoted ones, had only lone atoms in pure metals, with no halogen and only two on a lattice site. It added the interstitials' zero-point energies. For the deepest H's energy against the enthalpy of solution in the bulk, in 14 cases (H), rev-vdW-DF2 was off by a mean 0.11 eV (24% of their mean size), and by 21% in the changes between them, which met our mark. The first figure is 42% in RPBE, 52% in BEEF-vdW and 23% in r²SCAN+rVV10. For the face's state against the deepest, beside the enthalpy of segregation, in 15 cases (C, S, Si and H), rev-vdW-DF2 was off by a mean 0.29 eV (23% of their mean size), and by 56% in the changes between them, which missed our mark. The first figure is 25% in RPBE, 25% in BEEF-vdW and 30% in r²SCAN+rVV10. Those on a lattice site were off by 0.70 eV (50%) and 0.75 eV (79%), against measurements that we had marked beforehand as weak. For the barriers against measured ones, most of which are of diffusion in the bulk and were set beside the inner hop's, in 15 cases (C, H, N and O), rev-vdW-DF2 was off by a mean 0.24 eV (18% of their mean size), and by 34% in the changes between them, which missed our mark. The first figure is 17% in RPBE, 19% in BEEF-vdW and 19% in r²SCAN+rVV10."], "members": [{"member": "H", "rev-vdW-DF2": 0.26, "RPBE": 0.25, "BEEF-vdW": 0.27, "r²SCAN+rVV10": 0.28}, {"member": "F", "note": "The state on the face has an imaginary mode, of 119i cm⁻¹, so a lower structure may lie near.", "rev-vdW-DF2": 0.68, "RPBE": 0.68, "BEEF-vdW": 0.76, "r²SCAN+rVV10": 0.83}], "agreement": {"margin": 0.05, "all methods": {"on_each_member's_sign": {"agree": 2, "disagree": 0}, "on_each_pair's_order": {"agree": 1, "disagree": 0}}, "RPBE against rev-vdW-DF2": {"on_each_member's_sign": {"agree": 2, "disagree": 0}, "on_each_pair's_order": {"agree": 1, "disagree": 0}, "mean_difference": -0.005, "mean_absolute_difference_as_percent_of_the_mean_size": 1.1, "mean_absolute_difference_in_changes_between_members_as_percent_of_their_mean_size": 2.4}, "BEEF-vdW against rev-vdW-DF2": {"on_each_member's_sign": {"agree": 2, "disagree": 0}, "on_each_pair's_order": {"agree": 1, "disagree": 0}, "mean_difference": 0.045, "mean_absolute_difference_as_percent_of_the_mean_size": 9.6, "mean_absolute_difference_in_changes_between_members_as_percent_of_their_mean_size": 16.7}, "r²SCAN+rVV10 against rev-vdW-DF2": {"on_each_member's_sign": {"agree": 2, "disagree": 0}, "on_each_pair's_order": {"agree": 1, "disagree": 0}, "mean_difference": 0.085, "mean_absolute_difference_as_percent_of_the_mean_size": 18.1, "mean_absolute_difference_in_changes_between_members_as_percent_of_their_mean_size": 31.0}}}]}